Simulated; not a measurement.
{"formula": "TlPb2NpO8", "space_group": "Cmmm", "property": "plasma frequency and Fermi velocity", "method": {"name": "r²SCAN", "program": "The DFT code and BoltzTraP2 26.3.1", "known_error": "In our tests on 28 metals, its plasma frequencies missed the measured ones by 13% in the median and were mostly too high, most of all in the magnets Fe and FeSn, at 1.7 and 2.6 times the measured."}, "notes": ["BoltzTraP2 interpolated the bands from 203 irreducible k-points. The sums over the Fermi surface are at 300 K, without spin–orbit coupling. The plasma frequency is Drude's, unscreened. All electrons are taken to have one mean free path λ, which isn't calculated. Correlations that make electrons heavier are left out.", "In reality an actinide's 5f bands are much changed by spin–orbit coupling and by correlation, which are left out, so these figures are only a rough guide wherever those bands reach the Fermi level.", "These are the figures of the magnetic order that is given, and can change much with that order.", "The remaining notes are on the crystal's structure and ground state.", "A partly filled 5f shell has several states in r²SCAN, and a calculation can end in one that is up to 0.1 eV per atom above the lowest, with another gap and another ranking of the magnetic orders.", "The ground state's moments on neptunium are the spins alone, without the orbital moments that spin–orbit coupling brings. The real moments on neptunium, and their order, may be quite different, or they may vanish.", "r²SCAN can give a metal moments that are too large, or that the real one lacks, and can choose the wrong order."], "caution": "The crystal's structure or ground state is in some doubt; see the notes after the results.", "structure": {"cell": {"a": 7.063, "b": 7.224, "c": 6.935}, "sites": [["Tl", "2a", 0, 0, 0], ["Pb", "4l", 0, 0.5, 0.2502], ["Np", "2d", 0, 0, 0.5], ["O", "4g", 0.3043, 0, 0], ["O", "4h", 0.3003, 0, 0.5], ["O", "8n", 0, 0.1915, 0.2807]], "relaxed_in": "r²SCAN", "starting_structure": "a calculated one from the Alexandria database"}, "values": {"plasma_frequency_eV": 2.0, "rms_fermi_velocity_1e5_m_per_s": 3.74, "resistivity_times_mean_free_path_1e-16_ohm_m2": 49.0, "lowest_plasma_frequency_eV": 1.54, "highest_plasma_frequency_eV": 2.46, "resistivity_times_mean_free_path_along_best_axis_1e-16_ohm_m2": 31.9, "resistivity_times_mean_free_path_along_worst_axis_1e-16_ohm_m2": 81.4, "spin_polarisation_of_current_percent": 10}, "ground_state": {"method": "r²SCAN", "program": "dft", "energy_above_hull_meV_per_atom": 72, "magnetic_order": "ferromagnetic"}, "notes_on_the_results": {"notes": ["The plasma frequency is 2.46 eV along c, 1.88 along a and 1.54 along b, with a root mean square of 2.00.", "The resistivity times λ is 31.9 × 10⁻¹⁶ Ω m² along c, 56.9 along a and 81.4 along b, with a harmonic mean of 49.0.", "The mean plasma frequency is 1.48 eV for the majority spin and 1.34 eV for the minority spin, which add in squares. In these sums the two spins have 0.07 and 0.09 states per eV and atom, with root-mean-square velocities of 4.20 and 3.34 × 10⁵ m/s. With one relaxation time, the current's spin polarisation is 10%, in favour of the majority spin.", "The remaining notes are on the crystal's structure and ground state.", "r²SCAN puts the filled 5f levels of neptunium too high and the empty ones too low, which can close a gap, and then makes its magnetic order unreliable. Such salts are usually insulators, so the real crystal may well have a gap."]}, "run_times": {"this_property": ["r²SCAN single point with band energies, 3 runs (12 atoms, 490 k-points, spin-polarised): from 20 s (bands at 203 k-points) to 81 s (bands at 320 k-points) on 16 vCPUs, summing to 2.6 min.", "BoltzTraP2, band interpolation and Boltzmann transport, 2 runs (12 atoms, 4 bands): 2 s (93 irreducible k-points) and 3 s (203 irreducible k-points) on 4 vCPUs (Intel Xeon).", "Together these used 42 vCPU-minutes."]}}